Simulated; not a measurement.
{"material": "amorphous Al₅₇Mg₃₃Si₁₀ oxide", "nominal_atomic_percent": {"Al": 23.9, "Mg": 13.84, "O": 58.07, "Si": 4.19}, "how_its_cells_were_made": "The learned potential PET-MAD-S 1.6 cooled 6 melts of about 100 atoms (starting temperature 3200 to 3500 K) at 70 to 77 K/ps, with its pressure corrected to DFT's, to 45% of their starting temperature, and then to 300 K in a few ps. VASP, in r²SCAN+rVV10 without spin, then relaxed each glass's atoms and volume at 0 K. Springs kept the hot anions from pairing. So fast a quench leaves more disorder than a real glass has, and the composition may really crystallise or unmix.", "cell": "Number 3 of 6. One cell's values scatter about the glass's.", "atoms_in_the_cell": {"Al": 24, "Mg": 14, "O": 58, "Si": 4}, "structure": {"method": "A learned potential's quench, last relaxed in r²SCAN+rVV10 by our DFT code.", "cubic_cell_side_angstrom": 10.438, "positions_angstrom": {"Al": [[7.91, 5.09, 4.85], [3.54, 5.31, 2.65], [1.29, 5.89, 1.2], [10.04, 8.12, 9.41], [4.68, 9.27, 4.04], [1.94, 8.06, 7.59], [0.01, 2.05, 9.82], [3.99, 9.78, 7.14], [8.34, 7.11, 7.27], [0.49, 2.71, 5.3], [2.33, 1.98, 7.69], [0.4, 6.08, 6.24], [9.84, 6.98, 3.84], [1.55, 2.83, 2.16], [5.74, 10.28, 9.72], [0.57, 8.69, 1.5], [7.64, 2.37, 5.68], [6.37, 3.5, 2.65], [2.43, 10.4, 2.14], [8.51, 10.42, 0.42], [8.55, 5.32, 1.65], [6.92, 0.54, 3.01], [7.19, 7.72, 10.38], [0.09, 5.24, 9.49]], "Mg": [[4.59, 1.79, 0.89], [5.4, 5.12, 0.06], [0.56, 0.06, 6.96], [9.52, 3.9, 7.23], [2.67, 10.31, 9.62], [6.62, 10.19, 6.62], [7.63, 2.79, 10.07], [5.31, 2.38, 8.16], [6.82, 7.63, 3.08], [3.4, 5.2, 6.73], [1.49, 9.12, 4.59], [10.04, 1.12, 2.71], [3.71, 8.01, 0.33], [5.01, 7.31, 8.23]], "O": [[3.03, 6.54, 1.46], [4.31, 10.22, 0.28], [9.36, 2.28, 6.02], [2.84, 1.64, 1.85], [9.97, 3.55, 9.04], [0.35, 2.13, 1.08], [5.54, 7.22, 10.19], [8.63, 8.36, 3.82], [4.1, 3.38, 10.12], [10.2, 9.98, 5.27], [0.73, 6.98, 10.09], [6.07, 9.5, 2.99], [5.59, 9.46, 8.15], [4.47, 6.91, 6.33], [3.79, 5.28, 4.45], [0.38, 8.82, 8.04], [6.63, 1.65, 6.88], [0.5, 4.36, 5.86], [2.34, 9.37, 6.43], [2.09, 9.25, 0.78], [1.86, 6.4, 7.17], [5.07, 4.6, 2.09], [3.11, 9.71, 3.55], [8.89, 1.25, 9.75], [6.73, 4.22, 9.06], [0.39, 7.16, 2.31], [4.97, 9.81, 5.66], [7.65, 6.84, 1.39], [6.08, 1.56, 9.84], [5.86, 1.84, 2.49], [8.97, 6.36, 5.69], [1.53, 1.67, 6.23], [3.74, 0.97, 7.95], [7.71, 4.2, 6.51], [8.37, 7.7, 9.04], [8.9, 5.5, 3.38], [0.73, 9.98, 2.72], [9.8, 5.91, 7.91], [1.26, 1.18, 8.89], [2.64, 3.66, 7.91], [4.76, 7.54, 3.7], [7.08, 9.48, 0.12], [7.52, 3.91, 1.34], [0.66, 2.41, 3.63], [7.3, 3.41, 4.21], [6.74, 6.36, 7.53], [1.97, 4.5, 2.32], [3.98, 5.66, 8.94], [6.47, 6.06, 4.57], [8.35, 0.62, 2.03], [5.14, 4.13, 6.99], [8.07, 8.81, 6.42], [3.27, 8.58, 8.64], [1.73, 4.71, 10.1], [0.74, 7.28, 4.94], [10.01, 5.14, 0.77], [7.73, 0.37, 4.69], [9.78, 9.2, 0.36]], "Si": [[8.71, 9.46, 5.04], [6.51, 4.75, 7.54], [3.1, 4.37, 9.33], [4.89, 6.42, 4.86]]}}, "density": {"method": "The volume that VASP's r²SCAN+rVV10 gave after the learned potential's quench.", "known_error": "It was 4% from the measured density (root mean square) in 45 oxide glasses and dense films.", "g_per_cm3": 2.96}, "thermal_conductivity": {"method": "Calculated by the harmonic theory of Allen and Feldman, in r²SCAN+rVV10 without spin, by our plane-wave PAW DFT code. That relaxed the cell's atoms again at its volume, to 0.003 eV/Å, and found its force constants by perturbation theory, at 500 eV and Γ. They were interpolated to 4×4×4 wavevectors, with the long-ranged forces of the Born charges. A mode's diffusivity sums its couplings to the others by the heat flux, and we gave that sum's delta function a Gaussian's standard deviation of 1.4 meV, which is four spacings of the lower half of the modes. The modes have Bose–Einstein statistics, and the structure is frozen at every temperature. Anharmonicity, the long free paths of sound waves, any electrons' heat and a film's interfaces are left out.", "known_error": "It usually reads low, and it failed its check on films. For about 55 bulk oxide glasses at room temperature, it gave a median 0.8 of the measured value, and 0.65 to 1.1 for eight in ten. About a quarter of those were measured as diffusivities, which we multiplied by our own heat capacities. For 19 oxide and nitride films the median was 0.8 too, but that range was 0.5 to 1.6, and it predicted the changes between one laboratory's films no better than assuming none. In–Zn and In–Ga–Zn oxides read 0.45 to 0.75, and no oxide of Hf or Zr could be checked. Other temperatures are nearly unchecked, and the cold values can be much lower still, as Si₃N₄'s was at 100 K.", "at_300_k_w_per_m_k": 1.4, "along_x_y_and_z_at_300_k_w_per_m_k": [1.43, 1.38, 1.4], "by_temperature_w_per_m_k": {"100 K": 0.587, "150 K": 0.904, "200 K": 1.13, "250 K": 1.29, "300 K": 1.4, "400 K": 1.54, "500 K": 1.63, "600 K": 1.67}}, "dielectric_response": {"method": "Perturbation theory in r²SCAN+rVV10 by our DFT code, on a shifted 2×2×2 mesh, with the ions' part from the harmonic modes at Γ. One soft mode can dominate that part in a cell.", "known_error": "These weren't themselves checked against measurements. In 356 oxide cells both constants were a median 2% above those of a method in VASP, whose static constant erred by about 25% against measured oxides. That one was 1.6 to 1.8 times too high for five of nine films with much La or Zr, and only 0.4 to 0.6 of the four highest measured constants, those of Nb₂O₅, SrTa₂O₆, LaLuO₃ and a bismuth borate.", "electronic_dielectric_constant": 2.7, "static_dielectric_constant": 8.39, "mean_born_charges_e": {"Al": 2.65, "Mg": 2.03, "O": -1.79, "Si": 2.95}}, "run_times": ["r²SCAN+rVV10 relaxation, perturbation theory with a field and Allen–Feldman sums in our DFT code (100 atoms): 357 s on 16 vCPUs (AMD EPYC)."]}